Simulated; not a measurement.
{"formula": "HfTiMoAl", "space_group": "P4mm", "property": "Bader charges", "method": {"name": "r²SCAN, with Bader's analysis of the density", "program": "our DFT code", "known_error": "In our tests on over 100 crystals, our DFT code's and VASP's mean charges of an element differed by 0.01 e in the median, and by about 0.3 e at most, in perchlorates, where our DFT code's match a calculation with all the electrons."}, "notes": ["A Bader charge is not an oxidation state: in a salt it's usually smaller, and in an alloy it also counts how the atoms share the space.", "Our own script averages the atoms' charges, and gives any maximum of the density on a bond between two like atoms of a non-metal or metalloid to those atoms.", "Electrons between the atoms, as in an electride, count as an atom's unless the density has a maximum there.", "The values leave out spin–orbit coupling."], "structure": {"cell": {"a": 3.32, "c": 6.298}, "sites": [["Hf", "1a", 0, 0, 0], ["Ti", "1a", 0, 0, 0.4718], ["Mo", "1b", 0.5, 0.5, 0.251], ["Al", "1b", 0.5, 0.5, 0.7172]], "relaxed_in": "r²SCAN", "starting_structure": "a calculated one from the Alexandria database"}, "values": {"mean_charges_e": {"Hf": 0.99, "Ti": 1.07, "Mo": -1.3, "Al": -0.75}, "mean_basin_volumes_Å3": {"Hf": 16.0, "Ti": 11.5, "Mo": 22.1, "Al": 19.9}}, "ground_state": {"method": "r²SCAN", "program": "our DFT code", "energy_above_hull_meV_per_atom": 14, "magnetic_order": "none"}, "run_times": {"this_property": ["Our DFT code, r²SCAN single point with Bader charges (4 atoms, 3,072 k-points): 37 s on 4 vCPUs (AMD EPYC)."]}}